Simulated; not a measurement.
{"series": "Wet etching by H₂O₂, as an oxidant, with 3 further water molecules: In(OH)₂(H₂O) bound to an element of group V", "what_changes": "the group that leaves", "about": "These values are gathered from the members' own records, and the series may have further members that aren't given here. A pair of members is compared in the methods that have both. The methods disagree on it if two put it in opposite orders, each by more than any stated margin, and it's otherwise too close to tell if one is within that margin. Signs are counted likewise. A percentage is null where the mean size is within the margin. Agreement between methods doesn't show that they're right.", "quantities": [{"quantity": "the free-energy barrier at 25 °C, in kJ/mol, as the largest rise from the separate reactants, their complex or an intermediate", "methods_and_checks": ["Each cluster is a free molecule, whose name gives the bond that breaks after a dash, or as atoms 1 and 2 of its SMILES, and one step's rate isn't a film's etch rate. The functionals' values are def2-TZVPD single points by PySCF 2.15.1, in SMD water unless another continuum is named, on B3LYP-D4's structures, which a learned potential proposed, and with B3LYP-D4's vibrations. Any CCSD(T) is Psi4 1.11's DLPNO, with MP2's correction to the basis limit and ωB97M-V's solvation. The separate reactants are the cluster alone, and the etchant with its waters, each at 1 mol/L but for water, which is pure. Every method's barrier is along the path whose top is the lowest found by ωB97M-V, though it may start from a minimum beside that path, and every method's highest free energy is on that same path, which needn't be the lowest by the other methods. These calculations missed their check against measurements. ωB97M-V's barriers are 13 kJ/mol (17%) off on average for molecules in water, and order 49 of 53 clearly different pairs rightly, but its differences are about as far off as the measured ones are large. Against films' etch rates it's 27 kJ/mol (30%) off for Si, Ge and their compounds, and 44 (54%) too low for metals' oxides. It orders only 24 of 35 clear pairs of films rightly, and wrongly makes nitride faster than silica in dilute HF, and Ge slower than Si in H₂O₂.", "A metal starts with at most four neighbours here, fewer than it has in many solids, and so may react far more easily than its film. Its levels include its uptake of water, which is taken to be fast, so they aren't like for like with a nonmetal's. It can take up only the case's own few waters, which it shares with any second metal, so it may still have too few.", "In our oxidations by peroxides, ωB97M-V is on average 14 kJ/mol (about 12% of the barrier) above CCSD(T) at 100 highest saddles whose O–O is over 1.7 Å, by up to 49, but on average level with it at 292 shorter ones. So a barrier with a long O–O is probably too high, and its choice between two mechanisms with unlike O–O lengths is unreliable.", "The products' complex is the lowest oxidised form that was found, which may lie further steps beyond the last saddle."], "members": [{"member": "In(OH)₂(H₂O)–NH₂", "note": "Oxidation in several steps. The cluster's form has NH₃(In) and OH(In) in place of the named form's NH₂(In) and OH₂(In), since none was found that is clearly lower by ωB97M-V.", "ωB97M-V": 142.2, "PBE0-D3(BJ)": 141.2, "r²SCAN-D4": 103.1, "LC-ωPBE-D3(BJ)": 169.6, "ωB97M-V in C-PCM": 146.5}, {"member": "In(OH)₂(H₂O)–PH₂", "note": "Oxidation in several steps. Its record lists a doubt.", "ωB97M-V": 124.4, "PBE0-D3(BJ)": 105.7, "r²SCAN-D4": 78.5, "LC-ωPBE-D3(BJ)": 141.3, "CCSD(T)": 97.3, "ωB97M-V in C-PCM": 130.6}, {"member": "In(OH)₂(H₂O)–AsH₂", "note": "Oxidation in several steps.", "ωB97M-V": 116.3, "PBE0-D3(BJ)": 105.2, "r²SCAN-D4": 70.4, "LC-ωPBE-D3(BJ)": 135.7, "CCSD(T)": 91.4, "ωB97M-V in C-PCM": 124.3}, {"member": "In(OH)₂(H₂O)–SbH₂", "note": "Oxidation in several steps.", "ωB97M-V": 106.3, "PBE0-D3(BJ)": 102.7, "r²SCAN-D4": 59.4, "LC-ωPBE-D3(BJ)": 131.0, "ωB97M-V in C-PCM": 104.5}], "agreement": {"margin": 4.0, "all methods": {"on_each_member's_sign": {"agree": 4, "disagree": 0}, "on_each_pair's_order": {"agree": 3, "disagree": 0, "too_close_to_tell": 3}}, "PBE0-D3(BJ) against ωB97M-V": {"on_each_member's_sign": {"agree": 4, "disagree": 0}, "on_each_pair's_order": {"agree": 3, "disagree": 0, "too_close_to_tell": 3}, "mean_difference": -8.6, "mean_absolute_difference_as_percent_of_the_mean_size": 7.0, "mean_absolute_difference_in_changes_between_members_as_percent_of_their_mean_size": 52.3}, "r²SCAN-D4 against ωB97M-V": {"on_each_member's_sign": {"agree": 4, "disagree": 0}, "on_each_pair's_order": {"agree": 6, "disagree": 0}, "mean_difference": -44.4, "mean_absolute_difference_as_percent_of_the_mean_size": 36.3, "mean_absolute_difference_in_changes_between_members_as_percent_of_their_mean_size": 20.2}, "LC-ωPBE-D3(BJ) against ωB97M-V": {"on_each_member's_sign": {"agree": 4, "disagree": 0}, "on_each_pair's_order": {"agree": 6, "disagree": 0}, "mean_difference": 22.1, "mean_absolute_difference_as_percent_of_the_mean_size": 18.1, "mean_absolute_difference_in_changes_between_members_as_percent_of_their_mean_size": 31.8}, "ωB97M-V in C-PCM against ωB97M-V": {"on_each_member's_sign": {"agree": 4, "disagree": 0}, "on_each_pair's_order": {"agree": 6, "disagree": 0}, "mean_difference": 4.18, "mean_absolute_difference_as_percent_of_the_mean_size": 4.1, "mean_absolute_difference_in_changes_between_members_as_percent_of_their_mean_size": 27.0}, "CCSD(T) against ωB97M-V": {"on_each_member's_sign": {"agree": 2, "disagree": 0}, "on_each_pair's_order": {"agree": 1, "disagree": 0}, "mean_difference": -26.0, "mean_absolute_difference_as_percent_of_the_mean_size": 21.6, "mean_absolute_difference_in_changes_between_members_as_percent_of_their_mean_size": 27.2}}}, {"quantity": "the path's highest free energy above the separate reactants at 25 °C, in kJ/mol", "methods_and_checks": ["Each cluster is a free molecule, whose name gives the bond that breaks after a dash, or as atoms 1 and 2 of its SMILES, and one step's rate isn't a film's etch rate. The functionals' values are def2-TZVPD single points by PySCF 2.15.1, in SMD water unless another continuum is named, on B3LYP-D4's structures, which a learned potential proposed, and with B3LYP-D4's vibrations. Any CCSD(T) is Psi4 1.11's DLPNO, with MP2's correction to the basis limit and ωB97M-V's solvation. The separate reactants are the cluster alone, and the etchant with its waters, each at 1 mol/L but for water, which is pure. Every method's barrier is along the path whose top is the lowest found by ωB97M-V, though it may start from a minimum beside that path, and every method's highest free energy is on that same path, which needn't be the lowest by the other methods. These calculations missed their check against measurements. ωB97M-V's barriers are 13 kJ/mol (17%) off on average for molecules in water, and order 49 of 53 clearly different pairs rightly, but its differences are about as far off as the measured ones are large. Against films' etch rates it's 27 kJ/mol (30%) off for Si, Ge and their compounds, and 44 (54%) too low for metals' oxides. It orders only 24 of 35 clear pairs of films rightly, and wrongly makes nitride faster than silica in dilute HF, and Ge slower than Si in H₂O₂.", "A metal starts with at most four neighbours here, fewer than it has in many solids, and so may react far more easily than its film. Its levels include its uptake of water, which is taken to be fast, so they aren't like for like with a nonmetal's. It can take up only the case's own few waters, which it shares with any second metal, so it may still have too few.", "In our oxidations by peroxides, ωB97M-V is on average 14 kJ/mol (about 12% of the barrier) above CCSD(T) at 100 highest saddles whose O–O is over 1.7 Å, by up to 49, but on average level with it at 292 shorter ones. So a barrier with a long O–O is probably too high, and its choice between two mechanisms with unlike O–O lengths is unreliable.", "The products' complex is the lowest oxidised form that was found, which may lie further steps beyond the last saddle."], "members": [{"member": "In(OH)₂(H₂O)–NH₂", "ωB97M-V": 134.4, "PBE0-D3(BJ)": 131.5, "r²SCAN-D4": 78.9, "LC-ωPBE-D3(BJ)": 165.8, "ωB97M-V in C-PCM": 121.8}, {"member": "In(OH)₂(H₂O)–PH₂", "ωB97M-V": 109.3, "PBE0-D3(BJ)": 87.4, "r²SCAN-D4": 48.0, "LC-ωPBE-D3(BJ)": 127.7, "CCSD(T)": 91.9, "ωB97M-V in C-PCM": 100.5}, {"member": "In(OH)₂(H₂O)–AsH₂", "ωB97M-V": 107.7, "PBE0-D3(BJ)": 84.9, "r²SCAN-D4": 47.1, "LC-ωPBE-D3(BJ)": 125.0, "CCSD(T)": 89.4, "ωB97M-V in C-PCM": 101.9}, {"member": "In(OH)₂(H₂O)–SbH₂", "ωB97M-V": 100.6, "PBE0-D3(BJ)": 87.2, "r²SCAN-D4": 37.6, "LC-ωPBE-D3(BJ)": 127.0, "ωB97M-V in C-PCM": 81.8}], "agreement": {"margin": 4.0, "all methods": {"on_each_member's_sign": {"agree": 4, "disagree": 0}, "on_each_pair's_order": {"agree": 3, "disagree": 0, "too_close_to_tell": 3}}, "PBE0-D3(BJ) against ωB97M-V": {"on_each_member's_sign": {"agree": 4, "disagree": 0}, "on_each_pair's_order": {"agree": 3, "disagree": 0, "too_close_to_tell": 3}, "mean_difference": -15.2, "mean_absolute_difference_as_percent_of_the_mean_size": 13.5, "mean_absolute_difference_in_changes_between_members_as_percent_of_their_mean_size": 66.2}, "r²SCAN-D4 against ωB97M-V": {"on_each_member's_sign": {"agree": 4, "disagree": 0}, "on_each_pair's_order": {"agree": 5, "disagree": 0, "too_close_to_tell": 1}, "mean_difference": -60.1, "mean_absolute_difference_as_percent_of_the_mean_size": 53.2, "mean_absolute_difference_in_changes_between_members_as_percent_of_their_mean_size": 22.5}, "LC-ωPBE-D3(BJ) against ωB97M-V": {"on_each_member's_sign": {"agree": 4, "disagree": 0}, "on_each_pair's_order": {"agree": 3, "disagree": 0, "too_close_to_tell": 3}, "mean_difference": 23.4, "mean_absolute_difference_as_percent_of_the_mean_size": 20.7, "mean_absolute_difference_in_changes_between_members_as_percent_of_their_mean_size": 48.8}, "ωB97M-V in C-PCM against ωB97M-V": {"on_each_member's_sign": {"agree": 4, "disagree": 0}, "on_each_pair's_order": {"agree": 5, "disagree": 0, "too_close_to_tell": 1}, "mean_difference": -11.5, "mean_absolute_difference_as_percent_of_the_mean_size": 10.2, "mean_absolute_difference_in_changes_between_members_as_percent_of_their_mean_size": 41.6}, "CCSD(T) against ωB97M-V": {"on_each_member's_sign": {"agree": 2, "disagree": 0}, "on_each_pair's_order": {"agree": 0, "disagree": 0, "too_close_to_tell": 1}, "mean_difference": -17.8, "mean_absolute_difference_as_percent_of_the_mean_size": 16.5, "mean_absolute_difference_in_changes_between_members_as_percent_of_their_mean_size": null}}}, {"quantity": "the free energy of the whole reaction with the neutral reagent, between separate molecules with no explicit water at 25 °C, in kJ/mol", "methods_and_checks": ["Each cluster is a free molecule, whose name gives the bond that breaks after a dash, or as atoms 1 and 2 of its SMILES, and one step's rate isn't a film's etch rate. The functionals' values are def2-TZVPD single points by PySCF 2.15.1, in SMD water unless another continuum is named, on B3LYP-D4's structures, which a learned potential proposed, and with B3LYP-D4's vibrations. Any CCSD(T) is Psi4 1.11's DLPNO, with MP2's correction to the basis limit and ωB97M-V's solvation. The separate reactants are the cluster alone, and the etchant with its waters, each at 1 mol/L but for water, which is pure.", "Against eight measured equilibria, ωB97M-V's net reactions are 28 kJ/mol (109%) too favourable for the four in which HF replaces a borate's OH, and 6 (47%) off on average for the rest."], "members": [{"member": "In(OH)₂(H₂O)–NH₂", "note": "The form of [NH2][In]([OH])([OH])<-[OH2] that is used has NH₃(In) and OH(In) in place of the named form's NH₂(In) and OH₂(In), since none was found that is clearly lower by ωB97M-V. The form of N[O][In]([OH])([OH])<-[OH2] that is used has NH₃(O) and OH(In) in place of the named form's NH₂(O) and OH₂(In), since none was found that is clearly lower by ωB97M-V.", "ωB97M-V": -70.1, "PBE0-D3(BJ)": -73.2, "r²SCAN-D4": -71.7, "LC-ωPBE-D3(BJ)": -73.2, "CCSD(T)": -72.5, "ωB97M-V in C-PCM": -75.5}, {"member": "In(OH)₂(H₂O)–PH₂", "ωB97M-V": -296.6, "PBE0-D3(BJ)": -282.3, "r²SCAN-D4": -287.9, "LC-ωPBE-D3(BJ)": -300.1, "CCSD(T)": -305.8, "ωB97M-V in C-PCM": -290.0}, {"member": "In(OH)₂(H₂O)–AsH₂", "note": "The form of [OH][In]([OH])(<-[OH2])[O][AsH2] that is used has OH(As)(In) and OH(In) in place of the named form's O(As)(In) and OH₂(In), since none was found that is clearly lower by ωB97M-V.", "ωB97M-V": -264.9, "PBE0-D3(BJ)": -246.2, "r²SCAN-D4": -252.5, "LC-ωPBE-D3(BJ)": -268.7, "CCSD(T)": -273.3, "ωB97M-V in C-PCM": -247.3}, {"member": "In(OH)₂(H₂O)–SbH₂", "note": "The form of [OH][In]([OH])(<-[OH2])[O][SbH2] that is used has OH(In) and OH(In)(Sb) in place of the named form's O(In)(Sb) and OH₂(In), since none was found that is clearly lower by ωB97M-V.", "ωB97M-V": -285.9, "PBE0-D3(BJ)": -266.4, "r²SCAN-D4": -276.7, "LC-ωPBE-D3(BJ)": -292.6, "CCSD(T)": -299.5, "ωB97M-V in C-PCM": -270.0}], "agreement": {"margin": 4.0, "all methods": {"on_each_member's_sign": {"agree": 4, "disagree": 0}, "on_each_pair's_order": {"agree": 6, "disagree": 0}}, "PBE0-D3(BJ) against ωB97M-V": {"on_each_member's_sign": {"agree": 4, "disagree": 0}, "on_each_pair's_order": {"agree": 6, "disagree": 0}, "mean_difference": 12.3, "mean_absolute_difference_as_percent_of_the_mean_size": 6.1, "mean_absolute_difference_in_changes_between_members_as_percent_of_their_mean_size": 10.3}, "r²SCAN-D4 against ωB97M-V": {"on_each_member's_sign": {"agree": 4, "disagree": 0}, "on_each_pair's_order": {"agree": 6, "disagree": 0}, "mean_difference": 7.18, "mean_absolute_difference_as_percent_of_the_mean_size": 3.5, "mean_absolute_difference_in_changes_between_members_as_percent_of_their_mean_size": 6.1}, "LC-ωPBE-D3(BJ) against ωB97M-V": {"on_each_member's_sign": {"agree": 4, "disagree": 0}, "on_each_pair's_order": {"agree": 6, "disagree": 0}, "mean_difference": -4.28, "mean_absolute_difference_as_percent_of_the_mean_size": 1.9, "mean_absolute_difference_in_changes_between_members_as_percent_of_their_mean_size": 1.6}, "CCSD(T) against ωB97M-V": {"on_each_member's_sign": {"agree": 4, "disagree": 0}, "on_each_pair's_order": {"agree": 6, "disagree": 0}, "mean_difference": -8.4, "mean_absolute_difference_as_percent_of_the_mean_size": 3.7, "mean_absolute_difference_in_changes_between_members_as_percent_of_their_mean_size": 4.9}, "ωB97M-V in C-PCM against ωB97M-V": {"on_each_member's_sign": {"agree": 4, "disagree": 0}, "on_each_pair's_order": {"agree": 6, "disagree": 0}, "mean_difference": 8.67, "mean_absolute_difference_as_percent_of_the_mean_size": 5.0, "mean_absolute_difference_in_changes_between_members_as_percent_of_their_mean_size": 11.2}}}]}